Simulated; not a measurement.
{"guest": "As", "face": "tetragonal WSi₂(112)", "about": "As in place of Si, from the face inwards. That bears on whether it gathers at the face of a growing film of WSi2, or is buried in it. The face was cut from the crystal with a = 3.23, c = 7.86 Å, with Si outermost. Its outer atoms shift off their symmetric places, in patterns that lie within 0.02 eV a cell of one another.", "method": "Plane-wave PAW DFT in VASP 6.6.1, with its usual datasets at 450 eV. rev-vdW-DF2 made the structures, from the proposals of the learned potential PET-MAD. RPBE, BEEF-vdW and r²SCAN+rVV10 are single points on those, with all lengths scaled to each one's own lattice. The face is an ideal one, in a small cell with no other defect, and energies are electronic unless they say otherwise. The slab is W20Si48, 10.4 Å thick with its lowest 20 atoms held, in a cell of 0.83 nm² by 24 Å. Its k-mesh is 3×2 shifted for structures and 4×4 shifted for energies, which are extrapolated from a Gaussian smearing of 0.2 eV, and have a dipole correction. The slab's runs have no spin, and each state was tested for a magnet from one start in rev-vdW-DF2. Against rev-vdW-DF2's, lengths are +0.5% in RPBE, +0.0% in BEEF-vdW, -0.6% in r²SCAN+rVV10. The guest is counted from AsH3 less 3/2 H2, in the gas, and the atom that it replaces from solid Si, which needn't be in equilibrium with this compound.", "search": "One Si atom was replaced in each of 4 of its planes. At each site, PET-MAD relaxed 32 starts up to 1.5 Å off the site, and DFT the lowest one or two that stayed within 2.4 Å of it and left the other atoms on theirs. Any structure in which whole planes of the film had slid was set aside, even if lower, since these values are for the unfaulted film. The guest may be lower between the atoms, on top of the face, or where a neighbour has filled the site, none of which is sought here, and nor is any barrier.", "known_errors": ["Our check against measurements, mostly quoted ones, had only lone atoms in pure metals, with no halogen and only two on a lattice site. It added the interstitials' zero-point energies. For the deepest H's energy against the enthalpy of solution in the bulk, in 14 cases (H), rev-vdW-DF2 was off by a mean 0.11 eV (24% of their mean size), and by 21% in the changes between them, which met our mark. The first figure is 42% in RPBE, 52% in BEEF-vdW and 23% in r²SCAN+rVV10. For the face's state against the deepest, beside the enthalpy of segregation, in 15 cases (C, S, Si and H), rev-vdW-DF2 was off by a mean 0.29 eV (23% of their mean size), and by 56% in the changes between them, which missed our mark. The first figure is 25% in RPBE, 25% in BEEF-vdW and 30% in r²SCAN+rVV10. Those on a lattice site were off by 0.70 eV (50%) and 0.75 eV (79%), against measurements that we had marked beforehand as weak.", "In random samples, the differences between a case's states and tops moved by a mean 0.01 eV (1% of their mean size) and at most 0.10 eV, in 174 cases, with two more k-points each way in rev-vdW-DF2. Lone atoms' formation energies then moved by a mean 0.01 eV (1% of their mean size) and at most 0.14 eV, in 171 cases. The Bader charges' grid wasn't tested.", "Our DFT code, a second code with its own datasets, differed on the energies between states and tops by a mean 0.02 eV (1% of their mean size) and at most 0.14 eV, in 122 cases, and in r²SCAN+rVV10 by a mean 0.02 eV (1% of their mean size) and at most 0.15 eV, in 122 cases. It didn't repeat the formation energies.", "On lattice sites, a larger slab moved those differences in rev-vdW-DF2 by a mean 0.11 eV (13% of their mean size) and at most 0.53 eV, in 18 cases, and the formation energies by a mean 0.09 eV (5% of their mean size) and at most 0.59 eV, in 20 cases.", "Between the atoms, a larger slab moved those differences in rev-vdW-DF2 by a mean 0.08 eV (4% of their mean size) and at most 0.37 eV, in 9 cases, and the formation energies by a mean 0.05 eV (4% of their mean size) and at most 0.20 eV, in 9 cases.", "With three times the starts, on the same potential, 1 of 119 states and 1 of 15 tops were new or over 0.05 eV lower."], "sites": [{"site_under_the_outermost_atoms_Å": 0.0, "the_guest_lies": "in the site", "formation_energy_eV": {"rev-vdW-DF2": -1.38, "RPBE": -0.94, "BEEF-vdW": -1.31, "r²SCAN+rVV10": -1.27, "range": "0.44 eV, 36% of their mean size", "signs": "agree"}, "energy_over_that_at_4.4_Å_eV": {"rev-vdW-DF2": -1.27, "RPBE": -1.39, "BEEF-vdW": -1.43, "r²SCAN+rVV10": -1.42, "range": "0.16 eV, 12% of their mean size", "signs": "agree"}, "in_rev-vdW-DF2": {"move_off_the_site_Å": 0.44, "height_over_the_clean_face's_outermost_atoms_Å": 0.33, "nearest_neighbours_Å": {"Si": [2.52, 2.82, 2.93, 3.01], "W": [2.72, 2.81]}, "bader_charge_e": -0.26, "largest_move_of_a_film_atom_Å": 0.26, "it_and_its_neighbours_Å": "As 0.00 0.00 0.33; Si -2.00 1.26 -0.53; W 0.28 -2.22 -1.22; W 0.28 2.33 -1.21; Si 0.27 0.06 -2.48; Si 2.51 1.26 -0.51; Si -2.00 -1.06 -1.66"}}, {"site_under_the_outermost_atoms_Å": 0.5, "the_guest_lies": "in the site", "formation_energy_eV": {"rev-vdW-DF2": -1.11, "RPBE": -0.61, "BEEF-vdW": -0.98, "r²SCAN+rVV10": -0.95, "range": "0.50 eV, 55% of their mean size", "signs": "agree"}, "energy_over_that_at_4.4_Å_eV": {"rev-vdW-DF2": -1.0, "RPBE": -1.06, "BEEF-vdW": -1.11, "r²SCAN+rVV10": -1.1, "range": "0.11 eV, 10% of their mean size", "signs": "agree"}, "in_rev-vdW-DF2": {"move_off_the_site_Å": 0.17, "height_over_the_clean_face's_outermost_atoms_Å": -0.34, "nearest_neighbours_Å": {"Si": [2.61, 2.67, 2.88, 2.88], "W": [2.69, 2.69, 2.73]}, "bader_charge_e": -0.45, "largest_move_of_a_film_atom_Å": 0.3, "it_and_its_neighbours_Å": "As 0.00 0.00 -0.34; Si 0.00 -2.27 -1.63; Si -0.01 2.32 -1.66; W -2.29 1.10 -1.21; W 2.29 1.10 -1.21; W 0.00 0.00 -3.07; Si 2.55 -1.28 0.02; Si -2.56 -1.27 0.01"}}, {"site_under_the_outermost_atoms_Å": 2.5, "the_guest_lies": "in the site", "formation_energy_eV": {"rev-vdW-DF2": -0.02, "RPBE": 0.55, "BEEF-vdW": 0.22, "r²SCAN+rVV10": 0.27, "range": "0.57 eV, 215% of their mean size", "signs": "too near zero to tell"}, "energy_over_that_at_4.4_Å_eV": {"rev-vdW-DF2": 0.08, "RPBE": 0.1, "BEEF-vdW": 0.09, "r²SCAN+rVV10": 0.13, "range": "0.05 eV, of values near zero", "signs": "agree"}, "in_rev-vdW-DF2": {"move_off_the_site_Å": 0.04, "height_over_the_clean_face's_outermost_atoms_Å": -2.48, "nearest_neighbours_Å": {"W": [2.6, 2.63, 2.63, 2.63, 2.64], "Si": [2.65, 2.67, 2.67, 2.72, 2.72]}, "bader_charge_e": -0.43, "largest_move_of_a_film_atom_Å": 0.22, "it_and_its_neighbours_Å": "As 0.00 0.00 -2.48; W 0.00 2.27 -1.20; W -2.28 1.15 -3.14; W 0.00 -2.30 -1.20; W 2.28 1.15 -3.14; W 0.00 0.02 -5.12; Si 0.00 -2.30 -3.80; Si 0.00 2.33 -3.79; Si -0.08 -0.08 0.19; Si 2.31 -1.11 -1.55; Si -2.31 -1.11 -1.56"}}, {"site_under_the_outermost_atoms_Å": 4.4, "the_guest_lies": "in the site", "formation_energy_eV": {"rev-vdW-DF2": -0.1, "RPBE": 0.45, "BEEF-vdW": 0.13, "r²SCAN+rVV10": 0.14, "range": "0.55 eV, 268% of their mean size", "signs": "differ"}, "in_rev-vdW-DF2": {"move_off_the_site_Å": 0.02, "height_over_the_clean_face's_outermost_atoms_Å": -4.39, "nearest_neighbours_Å": {"W": [2.58, 2.62, 2.65, 2.65, 2.66], "Si": [2.68, 2.68, 2.69, 2.72, 2.92]}, "bader_charge_e": -0.44, "largest_move_of_a_film_atom_Å": 0.15, "it_and_its_neighbours_Å": "As 0.00 0.00 -4.39; W 0.00 2.25 -3.14; W 0.00 -2.30 -3.13; W 2.28 1.13 -5.10; W -2.29 1.13 -5.10; W 0.00 0.00 -7.04; Si -2.33 -1.16 -3.75; Si 2.33 -1.16 -3.75; Si 0.00 2.30 -5.78; Si 0.00 -2.33 -5.79; Si 0.00 0.05 -1.47"}}], "run_times": ["rev-vdW-DF2 single points on a crystal at several volumes in VASP, 2 runs (2 to 3 atoms): 327 to 395 s each on 16 vCPUs (AMD EPYC, Intel Xeon).", "RPBE single points on a crystal at several volumes in VASP, 2 runs (2 to 3 atoms): 23 to 76 s each on 16 vCPUs (AMD EPYC, Intel Xeon).", "BEEF-vdW single points on a crystal at several volumes in VASP, 2 runs (2 to 3 atoms): 395 to 552 s each on 16 vCPUs (AMD EPYC).", "r²SCAN+rVV10 single points on a crystal at several volumes in VASP, 2 runs (2 to 3 atoms): 250 to 367 s each on 16 vCPUs (AMD EPYC).", "a search with the learned potential PET-MAD, 5 runs (68 atoms): 48 to 108 s each on 16 vCPUs (AMD EPYC, Intel Xeon).", "rev-vdW-DF2 relaxation of a slab in VASP, with the learned potential PET-MAD choosing the steps, 8 runs (68 atoms): 459 to 878 s each on 16 vCPUs (AMD EPYC, Intel Xeon).", "rev-vdW-DF2 single point on a slab in VASP, with Bader's charges by critic2, 5 runs (68 atoms): 502 to 731 s each on 16 vCPUs (AMD EPYC, Intel Xeon).", "RPBE, BEEF-vdW and r²SCAN+rVV10 single points on a slab in VASP, 5 runs (68 atoms): 2,527 to 3,630 s each on 16 vCPUs (AMD EPYC, Intel Xeon).", "rev-vdW-DF2 test for spin in VASP, 5 runs (68 atoms): 762 to 4,717 s each on 16 vCPUs (AMD EPYC, Intel Xeon).", "rev-vdW-DF2 relaxation of a molecule, and its single points in four functionals, in VASP, 2 runs (2 to 4 atoms): 132 to 254 s each on 16 vCPUs (AMD EPYC)."]}